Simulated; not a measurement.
{"formula": "NbO2", "space_group": "I4_1/a", "property": "a dopant's or impurity's charge states, levels and formation energy", "of": {"defect": "interstitial Fe"}, "series": ["Guests between the atoms in NbO2 (I4_1/a)", "Fe between the atoms in different crystals"], "results": {"r²SCAN": {"method": {"name": "r²SCAN supercell at one k-point, searched from several starting structures in PBEsol, corrected for its size, and set against HSE06's band edges", "program": "VASP 6.6.1 for the supercells and the alignment of the band edges, and our DFT code for the host's permittivities, gap in HSE06 and competing phases, with our own scripts for the search, the relaxations and the size correction", "known_error": "As it's run here, against 10 measured levels of interstitials (all in Si or Ge), this method was 0.08 eV off on average, or 7% of the gap (18% at worst), where guessing mid-gap is 27% off. Any that it didn't find in the gap (2) count as at its edge. That passed our mark. The tests of the method as it's run here weren't blind: the calculation, and our rules for which values count, were refined after results on those cases had been seen, though nothing was fitted to them. Formation energies were checked only for 8 interstitial 3d metals in Si, and were 0.43 eV (16%) from measured ones on average, and mostly too low.", "formation_energies": "They are VASP's, and aren't shifted to our DFT code's, since no repeat in that code gave one. Only one of the host's elements is set by our DFT code's formation energy of the host. VASP's PAW files here are lighter, and on 247 binary compounds such files' formation energies differed from our DFT code's by 2% on average, but by up to 0.6 eV an ion in oxides."}, "values": {"stable_charges": null, "transition_levels": null, "formation_energy_with_fermi_level_at_valence_band_top_eV": null, "formation_energy_with_fermi_level_in_mid_gap_eV": null}}, "HSE06": {"method": {"name": "HSE06 supercell at one k-point, with the atoms relaxed from where r²SCAN left them after a search in PBEsol, and also from where the other hybrid did, and corrected for its size", "program": "Our DFT code, after the semilocal runs in VASP 6.6.1, with our own scripts for the search, the relaxations and the size correction", "known_error": "As it's run here, against 9 measured levels of interstitials (all in Si or Ge), this method was 0.13 eV off on average, or 12% of the gap (28% at worst), where guessing mid-gap is 26% off. Any that it didn't find in the gap (2) count as at its edge. That missed our pass mark, since it lacked over a fifth of the levels. It gave no value for 1 more. The tests of the method as it's run here weren't blind: the calculation, and our rules for which values count, were refined after results on those cases had been seen, though nothing was fitted to them."}, "values": {"stable_charges": null, "transition_levels": null}}, "DD-RSH-CAM": {"method": {"name": "DD-RSH-CAM supercell at one k-point, with the atoms relaxed from where r²SCAN left them after a search in PBEsol, and also from where the other hybrid did, and corrected for its size", "program": "Our DFT code, after the semilocal runs in VASP 6.6.1, with our own scripts for the search, the relaxations and the size correction", "known_error": "As it's run here, against 9 measured levels of interstitials (all in Si or Ge), this method was 0.23 eV off on average, or 20% of the gap (54% at worst), and mostly too high, where guessing mid-gap is 26% off. Any that it didn't find in the gap (2) count as at its edge. That missed our pass mark, since it lacked over a fifth of the levels. It gave no value for 1 more. The tests of the method as it's run here weren't blind: the calculation, and our rules for which values count, were refined after results on those cases had been seen, though nothing was fitted to them."}, "values": {"stable_charges": null, "transition_levels": null}}}, "explaining_quantities": {"about": "These are for the first supercell, and the charges that came out stable, except those whose energy is only an estimate. Each functional relaxes from the last one's structure, and stops once it's predicted to gain under 8 meV more (16 in r²SCAN, after its first step), so distances may be a few hundredths of an Å off its own minimum, or still the last one's. One k-point can split bonds that should be equal, by as much as 6% for a soft centre in a narrow gap, and so a splitting of that size doesn't show a real distortion. A guest's move off its site may be false too. Orbitals are Kohn–Sham ones at the supercell's one k-point, which misses the band edges, and count from that functional's own valence-band top with no correction for the cell's charge, so they aren't transition levels. The nearest atoms needn't all be bonded.", "host_band_edges_on_r²SCAN's_structure_with_the_mean_potentials_aligned": {"r²SCAN": {"valence_band_top_eV": 0.0}, "HSE06": {"valence_band_top_eV": -0.5, "conduction_band_bottom_eV": 1.0}}, "r²SCAN": {"moments_and_shares": "within VASP's atomic spheres", "by_charge": {"+6": {"is_settled": false, "nearest_atoms_Å": {"O": [1.85, 1.98, 1.99, 2.05]}, "largest_move_of_a_host_atom_Å": 0.54, "the_cell's_moment_μB": 0, "highest_filled_orbital": {"eV": 0.34, "percent_on_the_guest": 1}, "lowest_empty_orbital": {"eV": 0.76, "percent_on_the_guest": 3}}, "+3": {"is_settled": false, "nearest_atoms_Å": {"O": [1.98, 2.01, 2.1, 2.2, 2.25, 2.26]}, "largest_move_of_a_host_atom_Å": 0.45, "the_cell's_moment_μB": 1, "moment_on_the_guest_μB": 2.96, "highest_filled_orbital": {"eV": 0.38, "percent_on_the_guest": 17}, "lowest_empty_orbital": {"eV": 0.75, "percent_on_the_guest": 0}}, "+1": {"is_settled": false, "nearest_atoms_Å": {"O": [1.98, 2.02, 2.1, 2.17, 2.22, 2.26]}, "largest_move_of_a_host_atom_Å": 0.47, "the_cell's_moment_μB": 3, "moment_on_the_guest_μB": 3.03, "highest_filled_orbital": {"eV": 0.23, "percent_on_the_guest": 1}, "lowest_empty_orbital": {"eV": 0.76, "percent_on_the_guest": 22}}}}, "HSE06": {"moments_and_shares": "Hirshfeld's and Voronoi's, in our DFT code", "by_charge": {"+6": {"is_settled": false, "nearest_atoms_Å": {"O": [1.96, 2.01, 2.05, 2.11, 2.23, 2.36]}, "largest_move_of_a_host_atom_Å": 0.45, "the_cell's_moment_μB": 0, "moment_on_the_guest_μB": 3.21, "highest_filled_orbital": {"eV": 0.63, "percent_on_the_guest": 3}, "lowest_empty_orbital": {"eV": 1.4, "percent_on_the_guest": 0}}, "+4": {"is_settled": false, "nearest_atoms_Å": {"O": [1.9, 1.97, 2.06, 2.1]}, "largest_move_of_a_host_atom_Å": 0.43, "the_cell's_moment_μB": 0, "moment_on_the_guest_μB": 2.8, "highest_filled_orbital": {"percent_on_the_guest": 16}, "lowest_empty_orbital": {"eV": 1.62, "percent_on_the_guest": 1}}, "+3": {"is_settled": false, "nearest_atoms_Å": {"O": [1.98, 2.01, 2.09, 2.19, 2.25, 2.28]}, "largest_move_of_a_host_atom_Å": 0.44, "the_cell's_moment_μB": 1, "moment_on_the_guest_μB": 3.14, "highest_filled_orbital": {"eV": 0.53, "percent_on_the_guest": 6}, "lowest_empty_orbital": {"eV": 1.62, "percent_on_the_guest": 1}}, "+1": {"is_settled": false, "nearest_atoms_Å": {"O": [1.98, 2.03, 2.08, 2.15, 2.22, 2.25]}, "largest_move_of_a_host_atom_Å": 0.43, "the_cell's_moment_μB": 3, "moment_on_the_guest_μB": 3.1, "highest_filled_orbital": {"eV": 0.27, "percent_on_the_guest": 2}, "lowest_empty_orbital": {"percent_on_the_guest": 0}}, "0": {"is_settled": false, "nearest_atoms_Å": {"O": [1.99, 2.05, 2.09, 2.12, 2.21, 2.26]}, "largest_move_of_a_host_atom_Å": 0.37, "the_cell's_moment_μB": 2, "moment_on_the_guest_μB": 3.09, "highest_filled_orbital": {"eV": 0.83, "percent_on_the_guest": 1}, "lowest_empty_orbital": {"eV": 1.56, "percent_on_the_guest": 2}}}}, "DD-RSH-CAM": {"moments_and_shares": "Hirshfeld's and Voronoi's, in our DFT code", "by_charge": {"+6": {"is_settled": false, "nearest_atoms_Å": {"O": [1.94, 1.98, 2.03, 2.16, 2.2, 2.22]}, "largest_move_of_a_host_atom_Å": 0.45, "the_cell's_moment_μB": 2, "moment_on_the_guest_μB": 3.61, "highest_filled_orbital": {"eV": 0.57, "percent_on_the_guest": 3}, "lowest_empty_orbital": {"eV": 1.66, "percent_on_the_guest": 1}}, "+4": {"is_settled": false, "nearest_atoms_Å": {"O": [1.96, 1.98, 2.06, 2.13, 2.16, 2.25]}, "largest_move_of_a_host_atom_Å": 0.58, "the_cell's_moment_μB": 2, "moment_on_the_guest_μB": 3.63, "highest_filled_orbital": {"eV": 0.36, "percent_on_the_guest": 1}, "lowest_empty_orbital": {"eV": 1.62, "percent_on_the_guest": 1}}, "0": {"is_settled": false, "nearest_atoms_Å": {"O": [1.91, 1.95, 2.13, 2.16, 2.17, 2.27]}, "largest_move_of_a_host_atom_Å": 0.44, "the_cell's_moment_μB": 2, "moment_on_the_guest_μB": 3.53, "highest_filled_orbital": {"eV": 0.59, "percent_on_the_guest": 1}, "lowest_empty_orbital": {"percent_on_the_guest": 0}}}}}, "structure": {"host": {"relaxed_in": "r²SCAN", "relaxed_by": "our DFT code", "origin_choice": 2, "cell": {"a": 13.726, "c": 5.99}, "sites": [["Nb", "16f", 0.114, 0.1244, 0.4736], ["Nb", "16f", 0.1251, 0.3845, 0.2206], ["O", "16f", 0.0127, 0.3742, 0.9898], ["O", "16f", 0.0259, 0.3757, 0.5032], ["O", "16f", 0.1251, 0.0129, 0.2573], ["O", "16f", 0.125, 0.0239, 0.7486]], "starting_structure": "a measured one from the Crystallography Open Database"}, "defect_in_r²SCAN": {"supercell_vectors_Å": [[-6.863, -6.863, -2.995], [-6.863, 6.863, -2.995], [0.0, 0.0, -11.981]], "the_16_nearest_atoms_from_the_guest_by_charge_Å": {"+6, not settled": [["O", -0.11, -1.82, 0.26], ["O", 0.57, 1.84, 0.45], ["O", -1.45, 0.7, -1.17], ["O", 1.72, -0.08, -1.12], ["Nb", -1.59, -1.4, -1.19], ["Nb", 1.95, -1.44, 0.47], ["Nb", -1.6, 1.9, 0.54], ["Nb", -1.36, -1.2, 1.82], ["O", -1.66, 0.8, 2.19], ["O", 2.16, -0.13, 2.05], ["Nb", 2.0, 1.98, -1.02], ["O", -0.12, -1.59, -2.55], ["O", -2.86, -1.34, 0.43], ["O", 0.59, 2.11, -2.56], ["Nb", 1.99, 1.91, 2.12], ["O", 2.05, -2.79, -1.07]], "+3, not settled": [["O", -1.97, -0.08, -0.1], ["O", 1.94, -0.52, -0.04], ["O", 0.44, 1.49, 1.41], ["O", 0.5, 1.47, -1.57], ["O", -0.08, -1.79, -1.37], ["O", -0.3, -1.78, 1.37], ["Nb", 1.97, 1.58, -0.07], ["Nb", -1.64, 1.46, 1.26], ["Nb", -1.57, 1.52, -1.44], ["Nb", -1.73, -2.19, -0.24], ["Nb", 1.7, -2.0, 1.57], ["Nb", 1.95, -1.96, -1.68], ["O", -1.6, 0.01, -2.92], ["O", 1.79, -0.42, 2.81], ["O", -1.71, 0.14, 2.96], ["O", -1.69, 3.04, 0.0]], "+1, not settled": [["O", -1.98, -0.11, -0.03], ["O", 1.96, -0.48, -0.03], ["O", 0.47, 1.42, 1.47], ["O", 0.38, 1.43, -1.58], ["O", -0.03, -1.77, -1.34], ["O", -0.24, -1.75, 1.41], ["Nb", -1.57, 1.45, 1.32], ["Nb", 1.99, 1.6, -0.12], ["Nb", -1.65, 1.51, -1.35], ["Nb", -1.68, -2.19, -0.19], ["Nb", 1.76, -1.97, 1.63], ["Nb", 2.02, -1.96, -1.62], ["O", -1.59, 0.0, -2.87], ["O", 1.87, -0.39, 2.86], ["O", -1.66, 3.03, 0.05], ["O", -1.66, 0.16, 3.04]]}}}, "notes": {"on all the methods": ["Charges from +6 to 0 were calculated, in a supercell of 96 atoms whose images lie 10.2 Å apart. There, at one mean-value k-point, away from Γ, VASP relaxed 99 defect structures with PBEsol, and then, with r²SCAN, the best at each charge that the defect held. A relaxation stops, often at its first step in the second functional, once it is predicted to gain under 4 meV more in the first or 8 meV in the second (16 after its first step), and that gain is counted. One that runs out of steps may have up to 50 meV left. The size correction (after Kumagai and Oba) uses a static permittivity of 22 to 36 by axis.", "Only its likeliest places were calculated, so a lower one may have been missed.", "A guest that takes a host atom's site, and leaves that atom between the others, can count as this defect too, but the search often misses such forms. The values aren't compared with those of the two as separate defects, which may cost less.", "Only the nearest neighbours are listed, so longer bonds may be left out.", "Every value leaves out spin–orbit coupling, which in r²SCAN hardly changes the host's gap.", "The host was relaxed with its symmetry kept. On a coarser k-mesh that both codes took, VASP's gap with the supercell's PAW files differs from our DFT code's in HSE06 by −0.031 eV (−2.1%).", "DD-RSH-CAM's share of exact exchange comes from the electronic permittivity in r²SCAN, and wasn't made self-consistent. Fitted to the screening in the random-phase approximation on r²SCAN's bands, its inverse range is 1.37 Å⁻¹.", "The search can miss a lower structure. In the quickest 59 settled defects of a random sample, twelve further random starting structures at each charge that they held lowered the least energy at some Fermi level by over 0.1 eV in 8, in r²SCAN's first supercell, and by up to 1.3 eV (26% of that gap). This record's search had no such random structures.", "These energies are the first supercell's alone, at one k-point. ", "To scale any error here, 0.1 eV is 6.7% of this crystal's gap in HSE06. The tests and other runs of ours that the methods' notes cite mostly used earlier builds of the programs."], "on r²SCAN": ["The band edges are HSE06's, by our DFT code, 1.5 eV apart, with the top placed by VASP. Aligned by the mean electrostatic potential, HSE06's valence-band top lies 0.50 eV below r²SCAN's, and its conduction-band bottom 0.31 eV above r²SCAN's, whose gap is 0.70 eV with the supercell's settings. Unless it is said below, a deep level stays put while those edges move, so its depth changes by that edge's shift.", "The defect's levels aren't settled, since the perfect crystal itself gains by the distortion that the defect sets off.", "What follows is what came out all the same, and none of it is settled. Started from the distortion around one of the defect's states, the perfect supercell falls by 0.53 eV in PBEsol, and each state's energy may hold a gain of that kind. As the Fermi level rises through the gap, the defect's charge goes from +6 to +3, then +1, then 0. (+6/+3) isn't settled: at a charge of +5, no sure result came of the search for a distortion that traps its electron. Whatever that state's energy, the charges +6 and +4 cross 0.71 eV above the valence-band top and 0.79 eV below the conduction-band bottom. The charge of +3 may not be stable at all, since the state at a charge of +5 may lie lower. (+3/+1) lies 0.84 eV above the valence-band top and 0.66 eV below the conduction-band bottom. It takes more than one electron at once, but there the charge +2 lies 0.08 eV higher, so near that a negative U isn't shown. (+1/0) isn't settled: at a charge of 0, a further electron may well be held like the one before it, but this method can't show by how much. It isn't known whether the defect can turn negative.", "At a charge of +1, with three unpaired electrons and 76% of the atoms' spin on one Fe, it has 6 O at 1.98 to 2.26 Å. At a charge of +3, with one unpaired electron and 56% of the atoms' spin on one Fe, it has 6 O at 1.98 to 2.26 Å. At a charge of +6, it has 4 O at 1.85 to 2.05 Å.", "At a charge of +4 it can rearrange, but the best such structure that was found misses being stable by 0.43 eV where it comes nearest: it has 4 O at 1.85 to 2.06 Å.", "Where the energy is below zero, the defect would form until it had moved the Fermi level.", "At a charge of +1 the defect can capture a hole from the valence-band top, which frees 0.76 eV. Its luminescence isn't settled, since its levels aren't, so these numbers are only for information. The atoms then move, by 2.4 amu^½ Å in mass-weighted distance, and give 0.20 eV to phonons, so the emission peaks at 0.56 eV. Of that relaxation, 0.03 eV is the correction for the cell's size, mostly for the ions' polarisation beyond it. The motion and its forces are only those within the cell. By the forces that set off that motion, the phonons' mean energy is 35 meV, and so the Huang–Rhys factor is 5.6. That makes the band 0.20 eV wide at half its height in the cold, and 0.26 eV at 300 K. The two states' parabolas cross 0.39 eV up, which is the classical barrier to capture without light. Any error in HSE06's gap passes into these energies. This capture is at the level (+2/+1), 0.76 eV above the valence-band top and 0.74 eV below the conduction-band bottom. That isn't among the levels above, since the state at a charge of +2 misses being stable by 0.08 eV where it comes nearest. In that state, with four unpaired electrons and 64% of the atoms' spin on one Fe, it has 6 O at 1.98 to 2.23 Å.", "Where Fe has a partly filled d or f shell, its levels are less sure, since r²SCAN misplaces such a shell. At a charge of +3 a state with five unpaired electrons lay lowest in PBEsol, but had some of its charge in a band. So the one that was kept, with one unpaired electron, may be an excited state, and that charge more stable than it seems. At a charge of +6 the correction for the cell's size is 1.4 eV. It takes the charge as a point, and hasn't been tested here at so high a charge, so what rests on that state is less sure than usual. The search stops at a charge of +6, though the defect may have more electrons to lose. So a level may be missing, and the formation energy too high where the Fermi level is low. No sure result came of the search for a distortion that traps an electron at a charge of +6, so a lower state at a charge of +5 may have been missed.", "These further numbers aren't settled. By r²SCAN's own states, at +6, +4, +3, +2, +1 and 0, (+6/+3) lies 0.49 eV above the valence-band top, and (+1/0) lies 0.43 eV inside the conduction band. With a calculated band mass of 8.6 free-electron masses, a hydrogen-like model would bind the electron at a charge of +5 by roughly 4.6 eV, though it doesn't hold for so tight an orbit.", "The chemical potentials rest on energies at 0 K in r²SCAN, by our DFT code, of the elements, the host and any competing phases, each relaxed within its symmetry and searched for lower magnetic states in small cells. Those phases were picked from lists of known and predicted crystals by earlier calculations and learned potentials' estimates, so one may have been missed. Unmeasured cells that seem to be only the host with a little of the guest weren't counted."], "on HSE06": ["The defect's levels aren't settled, since the perfect crystal itself gains by the distortion that the defect sets off. What follows is what came out all the same, and none of it is settled. Started from the distortion around one of the defect's states, the perfect supercell falls by 0.53 eV in PBEsol, and each state's energy may hold a gain of that kind.", "Our DFT code then relaxed the perfect cell and 13 of the defect's structures in HSE06, on the same lattice. The perfect cell's atoms moved by up to 0.04 Å, which gained 0.30 eV, and the defect's structures were given the same moves beforehand. The valence-band top and the gap of 1.50 eV are HSE06's by our DFT code for the crystal's own cell, whose atoms were relaxed likewise, but on a k-mesh and with its symmetry kept. That hardly changed the gap.", "At each structure's end our DFT code searched for a lower electronic state, with the net spin free. The atoms were held in that search, so it can miss a state that is lower only once they have moved. At a charge of +6 the state that counts is that search's, with opposed moments and no net spin, and lies 1.56 eV below the state with no net spin from which the search began, which is part of its gain on relaxing. At a charge of +4 the state that counts is that search's, with opposed moments and no net spin, and lies 1.26 eV below the state with no net spin from which the search began, which is part of its gain on relaxing. At a charge of 0 the state that counts is that search's, with two unpaired electrons, and lies 1.82 eV below the state with no net spin from which the search began, which is part of its gain on relaxing.", "At a charge of +6 the defect was also relaxed from the structure and spin that it has in DD-RSH-CAM, which gave no clearly lower state that it holds tightly. At a charge of +4 the defect was also relaxed from the structure and spin that it has in DD-RSH-CAM, which gave no clearly lower state that it holds tightly. At a charge of +2 the defect was also relaxed from the structure and spin that it has in DD-RSH-CAM, which gave no clearly lower state that it holds tightly. At a charge of +1 the defect was also relaxed from the structure and spin that it has in DD-RSH-CAM, which gave no clearly lower state that it holds tightly. At a charge of 0 the defect was also relaxed from the structure and spin that it has in DD-RSH-CAM, which gave no clearly lower state that it holds tightly.", "As the Fermi level rises through the gap, the defect's charge goes from +6 to +4, then +3, then +1, then 0. (+6/+4) isn't settled: at a charge of +5, no sure result came of the search for a distortion that traps its electron. Whatever that state's energy, the charges +6 and +4 cross 0.43 eV above the valence-band top and 1.07 eV below the conduction-band bottom. The charge of +4 may not be stable at all, since the state at a charge of +5 may lie lower. (+4/+3) lies 0.60 eV above the valence-band top and 0.90 eV below the conduction-band bottom. (+3/+1) lies 0.70 eV above the valence-band top and 0.80 eV below the conduction-band bottom. It takes more than one electron at once (negative U), and there the charge +2 lies 0.29 eV higher. (+1/0) lies 0.86 eV above the valence-band top and 0.64 eV below the conduction-band bottom.", "Counting from the valence-band top, the study from r²SCAN's energies, in the same gap, has (+6/+3) unsettled at 0.49 eV; (+3/+1) at 0.84 eV; (+1/0) not settled.", "At a charge of +3, with one unpaired electron and 56% of the atoms' spin on one Fe, it has 6 O at 1.98 to 2.28 Å. At a charge of +1, with three unpaired electrons and 81% of the atoms' spin on one Fe, it has 6 O at 1.98 to 2.25 Å. At a charge of +4, it has 4 O at 1.90 to 2.10 Å. At a charge of 0, with two unpaired electrons and 66% of the atoms' spin on one Fe, it has 6 O at 1.99 to 2.26 Å. At a charge of +6, it has 6 O at 1.96 to 2.36 Å.", "The defect's own relaxation in HSE06 gained 2.88 eV at +6, 1.97 eV at +4, 0.99 eV at +3, 0.89 eV at +2, 1.16 eV at +1 and 2.26 eV at 0.", "At a charge of 0 the defect can capture a hole from the valence-band top, which frees 0.86 eV. Its luminescence isn't settled, since with the atoms held the charge of +1 came out below its relaxed state, so these numbers are only for information. The relaxation is −0.18 eV within the cell, and −0.01 eV with the correction for its size, which would put the emission's peak at 0.87 eV.", "Where Fe has a partly filled d or f shell, its levels are less sure, since its starting structures and spins come from semilocal functionals, and a hybrid too can misplace such a shell. No run was made at a negative charge, since the search stops where PBEsol shows no level of the defect's own for more electrons, so such a state isn't ruled out. At a charge of +6 the correction for the cell's size is 1.2 eV. It takes the charge as a point, and hasn't been tested here at so high a charge, so what rests on that state is less sure than usual. The search stops at a charge of +6, though the defect may have more electrons to lose. So a level may be missing where the Fermi level is low. No sure result came of the search for a distortion that traps an electron at a charge of +6, so a lower state at a charge of +5 may have been missed.", "These further numbers aren't settled. Another state at a charge of +3 isn't counted, since a carrier is held only weakly or loosely, and a distortion that wasn't calculated might trap it. If it is counted, then by HSE06's own states, at +6, +4, +3, +2, +1 and 0, the uncounted state at a charge of +3 misses being stable by 0.34 eV."], "on DD-RSH-CAM": ["The defect's levels aren't settled, since the perfect crystal itself gains by the distortion that the defect sets off. What follows is what came out all the same, and none of it is settled. Started from the distortion around one of the defect's states, the perfect supercell falls by 0.53 eV in PBEsol, and each state's energy may hold a gain of that kind.", "Our DFT code then relaxed the perfect cell and 13 of the defect's structures in DD-RSH-CAM, on the same lattice. The perfect cell's atoms moved by up to 0.04 Å, which gained 0.40 eV, and the defect's structures were given the same moves beforehand. The valence-band top and the gap of 1.53 eV are DD-RSH-CAM's by our DFT code for the crystal's own cell, whose atoms were relaxed likewise, but on a k-mesh and with its symmetry kept. That narrowed the gap by 0.02 eV. DD-RSH-CAM's share of exact exchange falls from 100% at short range to 10% at long range, which is the inverse of the crystal's electronic permittivity, and is half way between at 0.3 Å. Where a band edge is made of d levels whose shell isn't full, DD-RSH-CAM's gap can be far too wide: by 1 to 3 eV in the monoxides from MnO to NiO (Liu et al., 2020, J. Phys.: Condens. Matter 32, 015502). In our tests it is 0.7 eV too wide in TiO₂, whose shell is empty, and in LiCoO₂, whose cobalt has no moment, it is 6.5 eV where HSE06 gives 4.2.", "At each structure's end our DFT code searched for a lower electronic state, with the net spin free. The atoms were held in that search, so it can miss a state that is lower only once they have moved. At a charge of +6 the state that counts is that search's, with two unpaired electrons, and lies 3.59 eV below the state with no net spin from which the search began, which is part of its gain on relaxing. At a charge of +4 the state that counts is that search's, with two unpaired electrons, and lies 0.49 eV below the state with no net spin from which the search began, which is part of its gain on relaxing. At a charge of 0 the state that counts is that search's, with two unpaired electrons, and lies 3.88 eV below the state with no net spin from which the search began, which is part of its gain on relaxing.", "At a charge of +6 the defect was also relaxed from the structure and spin that it has in HSE06, which gave no clearly lower state that it holds tightly. At a charge of +4 the defect was also relaxed from the structure and spin that it has in HSE06, which gave the state that counts, whose gain on relaxing is from there. At a charge of +2 the defect was also relaxed from the structure and spin that it has in HSE06, which gave no clearly lower state that it holds tightly. At a charge of +1 the defect was also relaxed from the structure and spin that it has in HSE06, which gave no clearly lower state that it holds tightly. At a charge of 0 the defect was also relaxed from the structure and spin that it has in HSE06, which gave no clearly lower state that it holds tightly.", "As the Fermi level rises through the gap, the defect's charge goes from +6 to +4, then 0. (+6/+4) isn't settled: at a charge of +5, a further electron may well be held like the one before it, but this method can't show by how much. Whatever that state's energy, the charges +6 and +4 cross 0.16 eV above the valence-band top and 1.37 eV below the conduction-band bottom. The charge of +4 may not be stable at all, since the state at a charge of +5 may lie lower. (+4/0) lies 0.96 eV above the valence-band top and 0.57 eV below the conduction-band bottom. It takes more than one electron at once (negative U), and there the charge +3 lies 0.51 eV higher, +2 lies 0.60 eV higher and +1 lies 0.04 eV higher.", "Counting from the valence-band top, the study from r²SCAN's energies, in HSE06's gap of 1.5 eV, has (+6/+3) unsettled at 0.49 eV; (+3/+1) at 0.84 eV; (+1/0) not settled. That puts (+3/+1) 0.66 eV below HSE06's conduction-band bottom.", "At a charge of +4, with two unpaired electrons and 63% of the atoms' spin on one Fe, it has 6 O at 1.96 to 2.25 Å. At a charge of 0, with two unpaired electrons and 63% of the atoms' spin on one Fe, it has 6 O at 1.91 to 2.27 Å. At a charge of +6, with two unpaired electrons and 48% of the atoms' spin on one Fe, it has 6 O at 1.94 to 2.22 Å.", "The defect's own relaxation in DD-RSH-CAM gained 5.35 eV at +6, 1.38 eV at +4, 1.22 eV at +3, 1.09 eV at +2, 1.43 eV at +1 and 5.44 eV at 0.", "At a charge of 0 the defect can capture a hole from the valence-band top, which frees 0.92 eV. Its luminescence isn't settled, since too much of its relaxation depends on how the final state lies in the supercell. The atoms then rearrange, by 31.0 amu^½ Å in mass-weighted distance. An atom moves by 1.5 Å or more, even to the nearest copy of the final structure. Any error in DD-RSH-CAM's gap passes into these energies. The two charges' structures weren't found in matching places and orientations, and copies that are alike in the crystal can differ in energy in this supercell at its one k-point. So the final state was relaxed again from its copy nearest the initial structure, and ended 0.13 eV lower. This capture is at the level (+1/0), 0.92 eV above the valence-band top and 0.61 eV below the conduction-band bottom. That isn't among the levels above, since the state at a charge of +1 misses being stable by 0.04 eV where it comes nearest. In that state, with three unpaired electrons and 74% of the atoms' spin on one Fe, it has 6 O at 1.94 to 2.21 Å.", "Where Fe has a partly filled d or f shell, its levels are less sure, since its starting structures and spins come from semilocal functionals, and a hybrid too can misplace such a shell. No run was made at a negative charge, since the search stops where PBEsol shows no level of the defect's own for more electrons, so such a state isn't ruled out. At a charge of +6 the correction for the cell's size is 1.0 eV. It takes the charge as a point, and hasn't been tested here at so high a charge, so what rests on that state is less sure than usual. The search stops at a charge of +6, though the defect may have more electrons to lose. So a level may be missing where the Fermi level is low. No sure result came of the search for a distortion that traps an electron at a charge of +6, so a lower state at a charge of +5 may have been missed."]}, "run_times": ["HSE06 single point, with a search for lower states, in our DFT code, 2 runs (96 to 97 atoms): 1,178 to 1,657 s each on 8 vCPUs (AMD EPYC, Intel Xeon).", "HSE06 relaxation, with a search for lower states, in our DFT code, 15 runs (96 to 97 atoms): 885 to 33,866 s each on 8 vCPUs (Intel Xeon).", "HSE06 band edges of the host in our DFT code (48 atoms): 78 s on 16 vCPUs (AMD EPYC).", "HSE06 relaxation of the host's own cell in our DFT code (48 atoms): 531 s on 8 vCPUs (AMD EPYC).", "HSE06 band edges of the host in our DFT code (48 atoms): 174 s on 8 vCPUs (AMD EPYC).", "DD-RSH-CAM single point, with a search for lower states, in our DFT code, 2 runs (96 to 97 atoms): 2,214 to 4,339 s each on 8 vCPUs (Intel Xeon).", "DD-RSH-CAM relaxation, with a search for lower states, in our DFT code, 16 runs (96 to 97 atoms): 1,795 to 36,860 s each on 8 vCPUs (AMD EPYC, Intel Xeon).", "DD-RSH-CAM band edges of the host in our DFT code (48 atoms): 197 s on 16 vCPUs (AMD EPYC).", "DD-RSH-CAM relaxation of the host's own cell in our DFT code (48 atoms): 778 s on 8 vCPUs (AMD EPYC).", "DD-RSH-CAM band edges of the host in our DFT code (48 atoms): 281 s on 8 vCPUs (AMD EPYC)."]}